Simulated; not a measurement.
{"material": "amorphous SiO₂/largely crystalline HfO₂ with an oxide layer of 50% W and 50% Zr", "family": "dipole layers between amorphous silica and largely crystalline hafnia", "design": {"dopant": "W", "codopant": "Zr", "share": 50}, "added_cations_1e14_per_cm2": {"W": 3.63, "Zr": 3.63}, "method": "Learned potentials made this structure. NEP89 quenched the two films, and PET-MAD relaxed them, and then, with every mass set to 25 u, melted the middle of the stack at 5000 K, held it at 3200 K for 4.5 ps, cooled it to 1400 K in 9 ps and then to 100 K, and relaxed it. r²SCAN at 500 eV (PAW, Γ point, dipole correction) then relaxed it for up to 12 steps, towards 0.12 eV/Å. Atoms tagged 0 stayed where the potentials put them, and those tagged 2 moved as one body. The undoped stacks' and crystalline oxides' values were calculated beforehand in the DFT code, with the same PAW files. A threshold shift is the vacuum step of a blank, which is the same stack with a layer of HfO₂, less this stack's.", "check_against_measurements": "This method missed its check: for six elements, differences between mean shifts were 0.32 V off, where 0.25 was allowed and predicting no change gives 0.44. That supports a large change's direction, and not its size. The other quantities are unchecked. No measured shift was compared for W. No measured shift was compared for Zr.", "limits": "There is no silicon channel, gate metal or fixed charge, and the layer was put at the interface by hand. The potentials have no explicit long-range electrostatics. PET-MAD's energies favour large dipoles more than r²SCAN's do, so it probably exaggerates differences between layers. The slab's free faces can set its gap. The melt's height is fixed by an assumed volume for each oxide, which the added thickness mostly repeats.", "note": "This is one small glass. Its step scatters from glass to glass by 0.6 to 1.2 V, depending on the layer, so only the mean of many is a prediction. A state's shares are as the DFT code divides it among the atoms, and another division would give other shares.", "zero_of_the_shifts": "The blank only adds HfO₂ to HfO₂, which should shift nothing, yet its vacuum step lies 0.26 ± 0.05 V from that of the stack with no layer, for an unknown cause. So the zero of these shifts is unsure by about that much, and those from the blank were mostly more negative than the measured ones. This layer's mean shift is negative from the blank and positive from the stack with no layer, so the calculation doesn't show which way it moves a threshold.", "threshold_shift_of_all_cells_V": {"mean": -0.053, "standard_error": 0.065, "cells": 128, "mean_from_the_stack_with_no_layer": 0.211}, "r2SCAN": {"vacuum_step_hafnia_less_silica_eV": -0.283, "slab_gap_eV": 3.1, "highest_filled_state_shares": {"O": 0.94, "Si": 0.0, "Hf": 0.06, "W": 0.0, "Zr": 0.0}, "lowest_empty_state_shares": {"O": 0.39, "Si": 0.01, "Hf": 0.01, "W": 0.48, "Zr": 0.11}, "threshold_shift_V": -0.724, "largest_force_left_eV_per_angstrom": 0.085, "dopants": {"W": {"effective_coordination_number": 4.18, "oxygen_bond_angstrom": 1.803, "share_of_its_oxygens_on_Si": 0.12, "share_of_its_oxygens_on_Hf": 0.35}, "Zr": {"effective_coordination_number": 5.22, "oxygen_bond_angstrom": 2.067, "share_of_its_oxygens_on_Si": 0.2, "share_of_its_oxygens_on_Hf": 0.5}}, "Si_O_Si_bridges": 45, "oxygens_on_one_Si": 6, "O_O_bonds": 0}, "structure_from_the_learned_potentials": {"cell_angstrom": [10.5, 10.5, 30.0], "elements": "O Si O Si O O O O O O Si O Si O O O O Si O Si O O O Si O O Si O O O O Si Si Si O O Si O Si O O O O O O O Si Si Si O Si O Si Si O Si O O O O Si O Si Si O O O O O O Si O O Hf O O Hf Hf Hf Hf O Hf O O Hf O Hf Hf Hf Hf O Hf O O O Hf O O Hf Hf O O O O O O O O O O O Hf Hf O O O O O Hf O Hf Hf O Hf Hf O O O Hf O O O O O O O Hf O O O O O O O O O W Zr O Zr O W W Zr O O O O O O Zr O O O O O O O O O O W", "tags": "0111001110100100101001000110011000001110001100011101000001111011111110112112122221121222211112211221122221221212112122212112111222211211111212111111111111111111111111111111", "positions_angstrom": [[3.092, 1.121, 7.597], [0.854, 9.207, 10.338], [5.23, 5.758, 10.023], [5.679, 8.93, 10.702], [2.183, 6.984, 5.806], [3.866, 6.94, 7.846], [1.849, 1.873, 9.912], [10.144, 8.303, 9.732], [2.835, 0.362, 12.219], [9.058, 6.115, 8.515], [3.072, 7.398, 10.902], [5.565, 9.463, 7.438], [1.804, 0.98, 8.562], [8.563, 3.944, 10.512], [3.583, 2.873, 5.783], [0.832, 9.074, 6.444], [9.026, 1.391, 10.147], [8.568, 6.41, 7.004], [1.769, 9.951, 9.241], [7.041, 9.083, 8.0], [3.903, 4.361, 8.08], [0.059, 5.761, 10.465], [1.005, 6.893, 8.117], [4.42, 4.039, 6.566], [9.868, 6.897, 6.115], [6.12, 7.692, 11.713], [5.638, 1.647, 11.244], [9.535, 0.22, 5.436], [8.294, 2.97, 8.065], [9.827, 1.778, 12.677], [4.157, 8.501, 10.292], [8.001, 0.454, 5.969], [0.483, 0.132, 6.171], [3.167, 1.306, 5.992], [6.786, 10.088, 5.231], [8.024, 4.979, 6.382], [0.364, 2.96, 13.005], [5.777, 4.991, 12.596], [6.119, 3.675, 13.581], [7.524, 7.674, 7.246], [7.779, 2.079, 5.79], [0.487, 0.898, 7.618], [6.851, 8.963, 9.586], [8.457, 6.077, 12.15], [7.997, 10.326, 7.498], [5.934, 3.531, 6.772], [3.774, 6.914, 6.202], [8.111, 2.657, 9.658], [2.641, 1.737, 11.364], [1.753, 8.217, 11.276], [7.532, 3.424, 6.714], [3.841, 6.656, 12.115], [3.947, 5.738, 8.953], [5.308, 9.598, 5.842], [4.627, 8.132, 5.49], [0.841, 7.464, 6.593], [4.285, 0.281, 5.424], [4.147, 2.213, 10.978], [5.584, 10.47, 11.327], [0.183, 10.254, 11.348], [9.43, 0.714, 11.55], [4.343, 5.45, 5.738], [10.344, 6.762, 9.237], [5.342, 6.199, 11.628], [6.594, 2.18, 10.048], [10.245, 4.358, 12.542], [1.82, 2.742, 12.338], [2.718, 6.155, 9.916], [8.215, 10.316, 12.207], [1.712, 0.873, 5.359], [9.387, 5.066, 11.357], [6.098, 2.278, 12.676], [3.786, 3.121, 22.762], [6.724, 8.513, 19.496], [5.153, 3.541, 14.863], [8.987, 8.367, 24.717], [1.545, 8.298, 19.38], [10.284, 3.116, 24.345], [2.372, 8.369, 23.244], [5.036, 3.117, 24.347], [6.507, 10.117, 22.955], [4.092, 10.197, 17.199], [5.226, 4.552, 20.718], [9.036, 6.616, 22.759], [9.383, 10.024, 20.669], [8.987, 1.369, 24.717], [10.284, 6.616, 24.345], [10.285, 10.116, 24.346], [7.621, 1.366, 23.241], [1.462, 4.893, 19.374], [2.54, 8.644, 21.102], [3.813, 3.044, 20.562], [3.263, 8.042, 14.292], [9.036, 10.115, 22.76], [3.738, 8.369, 24.72], [6.867, 4.682, 19.436], [4.9, 1.506, 17.203], [3.737, 4.873, 24.721], [2.371, 4.87, 23.245], [4.322, 6.461, 20.668], [8.687, 5.263, 18.755], [0.928, 4.867, 24.767], [3.737, 1.37, 24.72], [8.987, 4.868, 24.718], [1.259, 6.618, 22.956], [5.739, 9.885, 18.344], [9.038, 3.117, 22.759], [6.18, 8.366, 24.765], [9.926, 1.332, 21.02], [6.509, 3.116, 22.956], [0.524, 3.177, 19.333], [5.035, 10.116, 24.346], [9.306, 6.502, 17.241], [8.414, 7.768, 18.7], [6.18, 1.366, 24.768], [0.005, 9.876, 18.755], [1.258, 3.117, 22.958], [1.258, 10.119, 22.957], [7.622, 4.866, 23.242], [7.568, 10.454, 19.969], [2.371, 1.368, 23.245], [9.299, 6.634, 20.499], [0.065, 5.094, 20.915], [7.621, 8.367, 23.242], [3.894, 10.21, 20.658], [2.694, 4.787, 21.108], [2.714, 1.351, 21.139], [3.786, 10.118, 22.761], [5.035, 6.616, 24.345], [6.508, 6.616, 22.954], [3.787, 6.62, 22.761], [7.963, 4.992, 21.154], [7.92, 8.231, 21.163], [0.929, 8.367, 24.769], [6.134, 3.503, 17.985], [2.879, 6.688, 19.35], [9.55, 3.239, 20.616], [5.962, 6.557, 19.351], [2.945, 9.879, 18.819], [0.929, 1.366, 24.769], [5.09, 1.418, 20.121], [6.18, 4.866, 24.767], [5.079, 8.485, 20.761], [2.164, 7.851, 17.027], [0.458, 3.146, 14.606], [5.84, 9.855, 14.036], [3.411, 7.201, 15.978], [3.775, 9.878, 13.718], [8.003, 7.922, 13.958], [6.627, 1.389, 18.658], [3.28, 3.704, 18.739], [7.612, 9.605, 13.818], [1.237, 4.495, 15.639], [4.484, 3.525, 16.792], [3.34, 0.154, 15.356], [2.259, 5.778, 14.942], [9.77, 8.432, 16.503], [4.722, 8.374, 16.426], [0.722, 4.92, 17.306], [10.127, 5.654, 15.237], [8.429, 5.768, 14.236], [0.426, 0.567, 16.268], [7.756, 2.732, 19.777], [8.276, 0.678, 17.513], [2.53, 3.354, 16.128], [4.186, 5.701, 16.62], [0.023, 8.319, 20.809], [7.625, 3.971, 14.061], [8.495, 10.37, 15.082], [7.755, 6.223, 16.073], [0.329, 6.714, 18.915], [9.734, 10.163, 17.08]]}, "structure_after_r2SCAN": {"cell_angstrom": [10.5, 10.5, 30.0], "elements": "O Si O Si O O O O O O Si O Si O O O O Si O Si O O O Si O O Si O O O O Si Si Si O O Si O Si O O O O O O O Si Si Si O Si O Si Si O Si O O O O Si O Si Si O O O O O O Si O O Hf O O Hf Hf Hf Hf O Hf O O Hf O Hf Hf Hf Hf O Hf O O O Hf O O Hf Hf O O O O O O O O O O O Hf Hf O O O O O Hf O Hf Hf O Hf Hf O O O Hf O O O O O O O Hf O O O O O O O O O W Zr O Zr O W W Zr O O O O O O Zr O O O O O O O O O O W", "tags": "0111001110100100101001000110011000001110001100011101000001111011111110112112122221121222211112211221122221221212112122212112111222211211111212111111111111111111111111111111", "positions_angstrom": [[3.092, 1.121, 7.597], [0.871, 9.214, 10.324], [5.257, 5.806, 9.974], [5.676, 8.979, 10.711], [2.183, 6.984, 5.806], [3.866, 6.94, 7.846], [1.88, 1.937, 9.857], [10.153, 8.325, 9.701], [2.848, 0.588, 12.182], [9.058, 6.115, 8.515], [3.089, 7.413, 10.914], [5.565, 9.463, 7.438], [1.804, 0.98, 8.562], [8.432, 4.114, 10.486], [3.583, 2.873, 5.783], [0.832, 9.074, 6.444], [9.216, 1.642, 10.236], [8.568, 6.41, 7.004], [1.792, 9.962, 9.232], [7.041, 9.083, 8.0], [3.903, 4.361, 8.08], [0.062, 5.776, 10.453], [1.005, 6.893, 8.117], [4.42, 4.039, 6.566], [9.868, 6.897, 6.115], [6.138, 7.744, 11.695], [5.702, 1.713, 11.217], [9.535, 0.22, 5.436], [8.294, 2.97, 8.065], [10.161, 1.799, 12.769], [4.158, 8.541, 10.306], [8.001, 0.454, 5.969], [0.483, 0.132, 6.171], [3.167, 1.306, 5.992], [6.786, 10.088, 5.231], [8.024, 4.979, 6.382], [0.553, 3.125, 12.983], [5.891, 5.044, 12.486], [6.244, 3.794, 13.518], [7.524, 7.674, 7.246], [7.779, 2.079, 5.79], [0.487, 0.898, 7.618], [6.842, 9.019, 9.586], [8.522, 6.231, 12.152], [7.997, 10.326, 7.498], [5.934, 3.531, 6.772], [3.774, 6.914, 6.202], [8.159, 2.751, 9.676], [2.715, 1.926, 11.284], [1.756, 8.219, 11.255], [7.532, 3.424, 6.714], [3.88, 6.646, 12.094], [3.947, 5.738, 8.953], [5.308, 9.598, 5.842], [4.627, 8.132, 5.49], [0.841, 7.464, 6.593], [4.285, 0.281, 5.424], [4.241, 2.319, 10.877], [5.574, 10.526, 11.355], [0.217, 10.28, 11.308], [9.601, 0.866, 11.594], [4.343, 5.45, 5.738], [10.342, 6.776, 9.234], [5.383, 6.251, 11.581], [6.69, 2.129, 10.012], [10.184, 4.366, 12.492], [1.958, 3.045, 12.18], [2.731, 6.164, 9.921], [8.311, 10.546, 12.201], [1.712, 0.873, 5.359], [9.356, 5.148, 11.353], [6.183, 2.371, 12.629], [4.317, 3.59, 22.619], [7.214, 8.95, 19.331], [5.254, 3.715, 14.765], [9.517, 8.837, 24.574], [2.021, 8.739, 19.241], [10.814, 3.585, 24.202], [2.903, 8.838, 23.101], [5.566, 3.586, 24.204], [7.038, 10.586, 22.812], [4.571, 10.575, 17.062], [5.721, 5.01, 20.571], [9.566, 7.085, 22.616], [9.85, 10.474, 20.509], [9.517, 1.839, 24.574], [10.814, 7.085, 24.202], [10.815, 10.585, 24.203], [8.151, 1.836, 23.098], [1.919, 5.345, 19.25], [3.05, 9.076, 20.957], [4.329, 3.495, 20.452], [3.521, 8.394, 14.126], [9.566, 10.585, 22.616], [4.268, 8.839, 24.577], [7.327, 5.133, 19.266], [5.306, 1.907, 17.123], [4.268, 5.342, 24.578], [2.902, 5.339, 23.102], [4.804, 6.931, 20.514], [9.189, 5.672, 18.671], [1.458, 5.336, 24.624], [4.268, 1.839, 24.576], [9.517, 5.338, 24.575], [1.789, 7.088, 22.813], [6.302, 10.26, 18.052], [9.568, 3.586, 22.616], [6.711, 8.835, 24.622], [10.351, 1.795, 20.821], [7.039, 3.585, 22.813], [0.974, 3.644, 19.159], [5.565, 10.585, 24.203], [9.757, 6.863, 17.113], [8.898, 8.171, 18.568], [6.71, 1.836, 24.625], [0.469, 10.28, 18.548], [1.788, 3.586, 22.815], [1.789, 10.588, 22.814], [8.152, 5.336, 23.098], [8.03, 10.891, 19.799], [2.901, 1.837, 23.102], [9.792, 7.088, 20.383], [0.563, 5.537, 20.795], [8.151, 8.836, 23.099], [4.37, 10.66, 20.535], [3.194, 5.241, 20.954], [3.22, 1.817, 21.002], [4.317, 10.587, 22.618], [5.565, 7.085, 24.202], [7.038, 7.086, 22.811], [4.317, 7.089, 22.618], [8.439, 5.451, 21.006], [8.425, 8.703, 21.01], [1.459, 8.836, 24.626], [6.558, 3.96, 17.814], [3.368, 7.139, 19.191], [9.998, 3.713, 20.444], [6.421, 7.009, 19.19], [3.448, 10.294, 18.679], [1.459, 1.835, 24.626], [5.572, 1.835, 19.962], [6.71, 5.335, 24.624], [5.585, 8.962, 20.59], [2.503, 8.23, 16.892], [0.784, 3.431, 14.538], [6.04, 10.125, 14.043], [3.727, 7.561, 15.826], [3.972, 10.243, 13.645], [8.132, 8.112, 13.928], [7.105, 1.824, 18.486], [3.735, 4.132, 18.626], [7.785, 9.813, 13.825], [1.544, 4.853, 15.517], [4.814, 3.893, 16.764], [3.663, 0.55, 15.297], [2.538, 6.135, 14.798], [10.133, 8.767, 16.332], [5.056, 8.709, 16.245], [1.056, 5.426, 17.16], [10.378, 5.916, 15.047], [8.578, 5.943, 14.246], [0.786, 0.832, 15.965], [8.193, 3.188, 19.612], [8.774, 1.156, 17.364], [2.814, 3.761, 16.105], [4.508, 6.061, 16.438], [0.522, 8.794, 20.673], [7.73, 4.138, 14.039], [8.696, 10.593, 15.065], [8.093, 6.48, 16.103], [0.805, 7.156, 18.806], [10.129, 10.51, 16.898]]}, "run_times": ["melt and quench of 2 cells with the learned potential PET-MAD, 64 runs (172 atoms): 2,809 to 6,011 s each on 4 vCPUs (AMD EPYC, Intel Xeon).", "r²SCAN relaxation, 128 runs (172 atoms): 131 to 934 s each on 16 vCPUs (AMD EPYC, Intel Xeon).", "HSE06 single point, 4 runs (172 atoms): 763 to 1,164 s each on 16 vCPUs (Intel Xeon)."]}